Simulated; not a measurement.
{"formula": "La2Ir4AgGe3", "space_group": "P-4m2", "property": "electric field gradients and quadrupole couplings", "method": {"name": "r²SCAN", "program": "dft", "known_error": "These runs use's own PAW data, which differ from the ground state's."}, "notes": ["The gradients are for atoms at rest. Vzz is the tensor's principal value of largest size. A coupling is the size of eQVzz/h, for the isotope's tabulated quadrupole moment Q (Stone, IAEA, INDC(NDS)-0833, 2021). A site's number counts its element's sites in the structure's order.", "Spin–orbit coupling is left out, which can move the gradients at and beside Ir. In our tests it moved some heavy elements' by next to nothing, and Bi's in Bi₂Se₃ by over half."], "caution": "Some of these results are doubtful; see the notes after them.", "structure": {"cell": {"a": 4.228, "c": 10.66}, "sites": [["La", "2g", 0, 0.5, 0.2519], ["Ir", "1a", 0, 0, 0], ["Ir", "1b", 0.5, 0.5, 0], ["Ir", "2g", 0, 0.5, 0.6481], ["Ag", "1c", 0.5, 0.5, 0.5], ["Ge", "1d", 0, 0, 0.5], ["Ge", "2g", 0, 0.5, 0.8767]], "relaxed_in": "r²SCAN", "starting_structure": "a calculated one from the Alexandria database"}, "values": {"sites": {"La": {"Vzz_1e21_V_per_m2": 5.3, "asymmetry": 0.67, "isotope": "139La", "quadrupole_coupling_size_MHz": 26.4, "highest_NQR_line_MHz": 5.39}, "Ir1": {"Vzz_1e21_V_per_m2": 9.7, "asymmetry": 0.0, "Vzz_axis": "along c", "isotope": "191Ir", "quadrupole_coupling_size_MHz": 191, "highest_NQR_line_MHz": 95.7}, "Ir2": {"Vzz_1e21_V_per_m2": 9.45, "asymmetry": 0.0, "Vzz_axis": "along c", "isotope": "191Ir", "quadrupole_coupling_size_MHz": 186, "highest_NQR_line_MHz": 93.2}, "Ir3": {"Vzz_1e21_V_per_m2": -15.5, "asymmetry": 0.68, "Vzz_axis": "along c (towards a neighbouring Ge)", "isotope": "191Ir", "quadrupole_coupling_size_MHz": 306, "highest_NQR_line_MHz": 165}, "Ag": {"Vzz_1e21_V_per_m2": -0.08, "asymmetry": 0.0}, "Ge1": {"Vzz_1e21_V_per_m2": -4.88, "asymmetry": 0.0, "isotope": "73Ge", "quadrupole_coupling_size_MHz": 23.1, "highest_NQR_line_MHz": 3.85}, "Ge2": {"Vzz_1e21_V_per_m2": -5.62, "asymmetry": 0.1, "isotope": "73Ge", "quadrupole_coupling_size_MHz": 26.6, "highest_NQR_line_MHz": 4.44}}}, "ground_state": {"method": "r²SCAN", "program": "dft", "energy_above_hull_meV_per_atom": 88, "magnetic_order": "none"}, "notes_on_the_results": {"notes": ["By Löwdin's projections in the DFT code, Ir1's d orbitals hold 8.08 electrons, and dxy + dx²−y² − (dxz + dyz)/2 − dz² is −0.18, with z along the axis of Vzz; Ir2's d orbitals hold 8.09 electrons, and dxy + dx²−y² − (dxz + dyz)/2 − dz² is −0.20, with z along the axis of Vzz; Ir3's d orbitals hold 8.20 electrons, and dxy + dx²−y² − (dxz + dyz)/2 − dz² is +0.11, with z along the axis of Vzz. These counts move charge from anions to cations, so they compare only between sites with like neighbours, and to about 0.03 electron. A positive imbalance makes Vzz more positive, but uneven p orbitals, which aren't counted, often outweigh it.", "The gradient at Ir1, Ir2 and Ir3 is less sure than the known error says.", "At La, Ag, Ge1 and Ge2, a coarser mesh of k-points may change the gradient by up to a quarter, or by 0.04 × 10²¹ V/m² where it is small."]}, "run_times": {"this_property": ["r²SCAN single point with electric field gradients (10 atoms, 2,000 k-points): 5.3 min on 4 vCPUs (Intel Xeon).", "r²SCAN single point with electric field gradients on a coarser k-mesh as a check (10 atoms, 968 k-points): 1.7 min on 4 vCPUs (Intel Xeon).", "r²SCAN single point (10 atoms, 432 k-points): 40 s on 4 vCPUs (Intel Xeon).", "Together these used 31 vCPU-minutes."]}}